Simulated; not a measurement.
{"formula": "Fe5RhPd4", "space_group": "P4/mmm", "property": "relaxed structure and formation energy", "method": {"name": "r²SCAN", "program": "dft", "known_error": "On magnetic metals in our tests, it missed measured formation enthalpies by 0.08 eV per atom and volumes by 2% on average. Its competing phases and elements may have used any of our builds. Put on one zero, their energies agreed within 0.13 meV per atom in nine of ten, but about one magnetic run in fifty ended in another state."}, "notes": ["A learned potential took the relaxation's first steps, and DFT finished it. No distortion of lower symmetry was looked for, except any that an order of spins or orbitals brings, so the crystal may be unstable against one.", "The hull is built from a list of measured and predicted phases of these elements, in the same method. Most of those were relaxed by a learned potential and then loosely by DFT, which in a few left the potential's cell as it was.", "In our tests the cohesive energies of 22 transition metals missed by 0.4 eV per atom on average, and a compound carries its elements' errors in proportion.", "The states at the Fermi level are averaged over about 0.1 eV.", "A label such as Fe1 counts that element's sites, in the structure's order.", "The formation energy is relative to ferromagnetic bcc Fe, fcc Rh and fcc Pd (ferromagnetic in r²SCAN, unlike the real metal; the moments lower that metal by about 10 meV per Pd atom).", "Our list of phases has no other structure of this formula, so none was compared.", "r²SCAN puts the magnetic metals Cr, Fe and Co too low in energy beside many of their compounds, so one that has been made can seem unstable, most of all where that element is among its competing phases. In our tests, the formation energies of CoSb, Co₂P, Zr₂Co, HfCo₂, FeGe, FeSi and Cr₃Si lay about 0.1 to 0.2 eV per atom above measured ones, but those of Pt's alloys with Cr or Fe (CrPt₃, FePt, FePt₃ and Fe₃Pt) lay about as far below.", "The calculation leaves out spin–orbit coupling, which is strong on Rh, and can change or remove the moments, and with them the order and any gap.", "r²SCAN can give a metal moments that are too large, or that the real one lacks, and can choose the wrong order."], "structure": {"cell": {"a": 2.743, "c": 18.192}, "sites": [["Fe", "1a", 0, 0, 0], ["Fe", "2g", 0, 0, 0.2027], ["Fe", "2g", 0, 0, 0.4054], ["Rh", "1d", 0.5, 0.5, 0.5], ["Pd", "2h", 0.5, 0.5, 0.1013], ["Pd", "2h", 0.5, 0.5, 0.3046]], "relaxed_in": "r²SCAN", "before_relaxation": {"source": "a calculated one from the Alexandria database", "space_group": "P4/mmm", "cell": {"a": 2.759, "c": 18.167}, "sites": [["Fe", "1a", 0, 0, 0], ["Fe", "2g", 0, 0, 0.2013], ["Fe", "2g", 0, 0, 0.4037], ["Rh", "1d", 0.5, 0.5, 0.5], ["Pd", "2h", 0.5, 0.5, 0.1005], ["Pd", "2h", 0.5, 0.5, 0.3013]]}}, "values": {"formation_energy_eV_per_atom": -0.116, "energy_above_hull_meV_per_atom": 46, "cohesive_energy_eV_per_atom": 4.63, "band_gap_eV": 0.0, "states_at_fermi_level_per_eV_per_atom": 0.69, "unenhanced_sommerfeld_coefficient_mJ_per_K2_per_mol_of_atoms": 1.63, "density_g_per_cm3": 9.8, "volume_Å3_per_atom": 13.69, "magnetic_order": "ferromagnetic", "kind_of_order_is_decided_in_this_method": true, "net_moment_μB_per_formula_unit": 18.23, "dimensions_of_bonding": 3, "is_polar": false, "nearest_neighbours_Å": {"Fe–Rh": 2.59, "Fe–Pd": 2.67}, "neighbours": {"Fe1": "8 Pd at 2.68 Å and 4 Fe at 2.74 Å [cuboctahedron]", "Fe2": "8 Pd at 2.68 Å and 4 Fe at 2.74 Å [cuboctahedron]", "Fe3": "4 Rh at 2.59 Å, 4 Pd at 2.67 Å and 4 Fe at 2.74 Å [cuboctahedron]", "Rh": "8 Fe at 2.59 Å and 4 Rh at 2.74 Å [cuboctahedron]", "Pd1": "8 Fe at 2.68 Å and 4 Pd at 2.74 Å [cuboctahedron]", "Pd2": "8 Fe (4 at 2.67 and 4 at 2.68 Å) and 4 Pd at 2.74 Å [cuboctahedron]"}, "shortest_distances_of_other_pairs_Å": {"Rh–Pd": 3.55}, "lowest_mixture_of_other_formulas": [{"formula": "FePd2", "space_group": "I4/mmm", "share_of_atoms": 0.6, "formation_energy_eV_per_atom": -0.161, "structure_is_from": "Alexandria"}, {"formula": "Fe3Rh", "space_group": "P4/mmm", "share_of_atoms": 0.4, "formation_energy_eV_per_atom": -0.165, "structure_is_from": "Alexandria"}], "energy_above_that_mixture_meV_per_atom": 46}, "run_times": {"relaxation_and_ground_state": ["The learned potential PET-OMat, first guess at the structure, which DFT may not use (10 atoms): 12 s on 4 vCPUs (AMD EPYC).", "r²SCAN single point, 10 runs (10 atoms): from 17 s (72 k-points, spin-polarised) to 61 s (392 k-points, spin-polarised, light settings) on 4 vCPUs (Intel Xeon), summing to 6.3 min.", "r²SCAN single point, 19 runs (spin-polarised): from 13 s (20 atoms, 196 k-points, light settings) to 1.7 min (40 atoms, 128 k-points, light settings) on 16 vCPUs (Intel Xeon), summing to 10 min.", "r²SCAN relaxation, 5 runs (spin-polarised): from 15 s (10 atoms, 256 k-points, 5 steps) to 54 s (20 atoms, 196 k-points, 6 steps) on 16 vCPUs (Intel Xeon), summing to 2.6 min.", "r²SCAN single point, 5 runs (20 atoms, spin-polarised, light settings): from 50 s (196 k-points) to 85 s (200 k-points) on 16 vCPUs (Intel Xeon), summing to 4.9 min.", "r²SCAN relaxation, 2 runs (20 atoms, spin-polarised): 2.9 min (128 k-points, 8 steps) and 9.6 min (243 k-points, 6 steps) on 16 vCPUs (Intel Xeon).", "r²SCAN single point with band energies (10 atoms, 676 k-points, bands at 198 k-points, spin-polarised): 40 s on 16 vCPUs (Intel Xeon).", "Together these used 8.7 vCPU-hours."]}}